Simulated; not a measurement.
{"formula": "Ag9In2Sn", "space_group": "P4/mmm", "property": "plasma frequency and Fermi velocity", "method": {"name": "r²SCAN", "program": "The DFT code and BoltzTraP2 26.3.1", "known_error": "In our tests on 28 metals, its plasma frequencies missed the measured ones by 13% in the median and were mostly too high, most of all in the magnets Fe and FeSn, at 1.7 and 2.6 times the measured."}, "notes": ["BoltzTraP2 interpolated the bands from 1496 irreducible k-points. The sums over the Fermi surface are at 300 K, without spin–orbit coupling. The plasma frequency is Drude's, unscreened. All electrons are taken to have one mean free path λ, which isn't calculated. Correlations that make electrons heavier are left out.", "The remaining notes are on the crystal's structure and ground state.", "r²SCAN puts grey tin, the reference for Sn, about 0.1 eV per atom too far below white tin, the metal (against the real difference in Mehl et al., arXiv:2010.07168). So a metal's formation energy can be about 0.1 eV too high for each Sn atom, as our fit to measured intermetallics also finds, with a wide scatter. That changes its energy above the hull only where elemental Sn is a competing phase."], "values": {"plasma_frequency_eV": 7.39, "rms_fermi_velocity_1e5_m_per_s": 11.6, "resistivity_times_mean_free_path_1e-16_ohm_m2": 10.9, "lowest_plasma_frequency_eV": 7.13, "highest_plasma_frequency_eV": 7.52, "resistivity_times_mean_free_path_along_best_axis_1e-16_ohm_m2": 10.4, "resistivity_times_mean_free_path_along_worst_axis_1e-16_ohm_m2": 12.0}, "structure": {"cell": {"a": 4.19, "c": 12.651}, "sites": [["Ag", "1a", 0, 0, 0], ["Ag", "2e", 0, 0.5, 0.5], ["Ag", "2g", 0, 0, 0.334], ["Ag", "4i", 0, 0.5, 0.1687], ["In", "2h", 0.5, 0.5, 0.3341], ["Sn", "1c", 0.5, 0.5, 0]], "relaxed_in": "r²SCAN", "starting_structure": "a calculated one from the Alexandria database"}, "ground_state": {"method": "r²SCAN", "program": "dft", "energy_above_hull_meV_per_atom": 26, "magnetic_order": "none"}, "notes_on_the_results": {"notes": ["The plasma frequency is 7.52 eV in the ab plane and 7.13 along c, with a root mean square of 7.39. On their own k-mesh, these sums have 0.29 states per eV and atom at the Fermi level.", "The resistivity times λ is 10.4 × 10⁻¹⁶ Ω m² in the ab plane and 12.0 along c, with a harmonic mean of 10.9."]}, "run_times": {"this_property": ["r²SCAN single point with band energies (12 atoms, 196 k-points, bands at 45 k-points): 26 s on 4 vCPUs (Intel Xeon).", "r²SCAN single point with band energies, 9 runs (12 atoms, 196 k-points): from 13 s (bands at 234 k-points) to 30 s (bands at 320 k-points) on 16 vCPUs, summing to 3.0 min.", "BoltzTraP2, band interpolation and Boltzmann transport, 5 runs (12 atoms, 8 bands): from 18 s (45 irreducible k-points) to 33 s (1,496 irreducible k-points) on 4 vCPUs (Intel Xeon), summing to 2.0 min.", "Together these used 58 vCPU-minutes."]}}